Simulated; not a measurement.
{"formula": "La3Ni2O7", "space_group": "Cmcm", "property": "band gap", "method": {"name": "HSE06, without phonons or spin–orbit coupling", "program": "dft"}, "notes": ["HSE06 exaggerates a metal's splitting of the spins, and can make a half-metal of one that really has no such gap, or no moments.", "The calculation keeps the crystal's symmetry, so it could miss a gap that needs orbitals or charges to order, or atoms to pair.", "The remaining notes are on the crystal's structure and ground state.", "r²SCAN+U can choose the wrong magnetic order, or give one to a crystal that really has none."], "caution": "Some of these results are doubtful; see the notes after them.", "values": {"band_gap_eV": 0.0, "gap_of_one_spin_eV": 4.17, "sizes_of_the_largest_moments_within_atomic_spheres_μB": {"Ni": 1.43}}, "measured": ["Measured: ordered moment 0.66 μB (powder, for Ni, 4 K, muon spin rotation)."], "structure": {"cell": {"a": 20.246, "b": 5.532, "c": 5.43}, "sites": [["La", "4c", 0, 0.2512, 0.25], ["La", "8g", 0.1796, 0.239, 0.25], ["Ni", "8g", 0.0973, 0.748, 0.25], ["O", "4c", 0, 0.6854, 0.25], ["O", "8e", 0.0871, 0, 0], ["O", "8e", 0.3915, 0, 0], ["O", "8g", 0.2038, 0.7969, 0.25]], "relaxed_in": "r²SCAN+U (U = 2.4 eV on Ni)", "starting_structure": "a measured one from the Crystallography Open Database"}, "ground_state": {"method": "r²SCAN+U", "program": "dft", "energy_above_hull_meV_per_atom": 5, "band_gap_eV": 0.0, "magnetic_order": "ferromagnetic", "kind_of_order_is_decided_in_this_method": false}, "notes_on_the_results": {"notes": ["It is a half-metal in HSE06: the minority spin has a gap of 4.17 eV, with the Fermi level about 1.4 eV above the gap's lower edge.", "In r²SCAN+U it is a half-metal too.", "The remaining notes are on the crystal's structure and ground state.", "The magnetic order is undecided, since the lowest states are too close to rank with confidence.", "The ground state's Fermi level lies about 1.4 eV below a gap of about 0.6 eV, with 2 holes between them for every 24 atoms.", "The crystal comes out as a metal with its U, which suits insulators: a U favours moments, and an order of charges or orbitals that would open a gap can be missed."], "on_the_method": {"known_error": "In our tests HSE06 and r²SCAN disagreed on which magnets are half-metals, as on Co₂MnSi and Co₂FeSi, and we have no test of one spin's gap against measurement."}}, "run_times": {"this_property": ["HSE06 single point with band energies (24 atoms, 60 k-points, bands at 7 k-points, spin-polarised): 27 min on 16 vCPUs (AMD EPYC).", "HSE06 single point with band energies (24 atoms, 60 k-points, bands at 7 k-points, spin-polarised): 5.0 min on 32 vCPUs (AMD EPYC).", "PBEsol+U single point, 2 runs (24 atoms, 15 k-points, spin-polarised): 28 s each on 4 vCPUs (Intel Xeon).", "PBEsol+U search for the lowest filling of the orbitals (24 atoms, 15 k-points, spin-polarised, light settings): 3.1 min on 4 vCPUs (Intel Xeon).", "Together these used 10 vCPU-hours."]}}